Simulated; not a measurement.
{"formula": "TbFeSi", "space_group": "P4/nmm", "property": "altermagnetism and spin splitting", "method": {"name": "r²SCAN", "program": "our DFT code", "known_error": "Its classing of a given order agreed with a second analysis for all 137 antiferromagnets in our tests, so it is as sure as the calculated order and structure."}, "notes": ["In the calculated order, spins are opposed in half of the Fe–Fe pairs at 2.88 Å and in all at 4.07 Å. The real crystal's pattern can be another.", "The class leaves out the moments of the 4f electrons that are held in the core, and so holds only while those have no order of their own.", "The remaining notes are on the crystal's structure and ground state.", "Tb is calculated as trivalent, with its 4f electrons held in the core, so their moment and levels are left out. Its PAW file is pslibrary's, regenerated with an added f projector that was set by agreement with VASP.", "r²SCAN puts the magnetic metals Cr, Fe and Co too low in energy beside many of their compounds, so one that has been made can seem unstable, most of all where that element is among its competing phases.", "r²SCAN can give a metal moments that are too large, or that the real one lacks, and can choose the wrong order."], "caution": "The crystal's structure or ground state is in some doubt; see the notes after the results.", "structure": {"origin_choice": 2, "cell": {"a": 4.075, "c": 6.59}, "sites": [["Tb", "2c", 0.25, 0.25, 0.3231], ["Fe", "2a", 0.75, 0.25, 0], ["Si", "2c", 0.25, 0.25, 0.8042]], "relaxed_in": "r²SCAN", "starting_structure": "a calculated one from the Materials Project"}, "values": {"is_altermagnet_without_4f_moments": false, "largest_spin_moment_within_a_sphere_without_4f_moments_μB": 2.36}, "ground_state": {"method": "r²SCAN", "program": "our DFT code", "energy_above_hull_meV_per_atom": 53, "magnetic_order_without_4f_moments": "antiferromagnetic"}, "notes_on_the_results": {"notes": ["It isn't an altermagnet, since a translation takes one spin's atoms to the other's, which makes the two spins' bands the same at every k-point. None of the orders that were searched is one.", "The remaining notes are on the crystal's structure and ground state.", "Learned potentials relaxed some other structures of this formula and put them higher, and DFT didn't calculate them, so one may still be lower.", "In its magnetic order, a distortion strains the crystal by up to 0.7%, which is averaged out in the structure that is given."]}}